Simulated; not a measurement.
{"material": "amorphous Si₉₅Ge₅ oxide", "nominal_atomic_percent": {"Ge": 1.67, "O": 66.67, "Si": 31.67}, "how_its_cells_were_made": "The learned potential PET-MAD-S 1.6 cooled 6 melts of about 99 atoms (starting temperature 3800 to 4500 K) at 83 to 99 K/ps, with its pressure corrected to DFT's, to 45% of their starting temperature, and then to 300 K in a few ps. VASP, in r²SCAN+rVV10 without spin, then relaxed each glass's atoms and volume at 0 K. Springs kept the hot anions from pairing. So fast a quench leaves more disorder than a real glass has, and the composition may really crystallise or unmix.", "cell": "Number 3 of 6. One cell's values scatter about the glass's.", "atoms_in_the_cell": {"Ge": 2, "O": 66, "Si": 31}, "structure": {"method": "A learned potential's quench, last relaxed in r²SCAN+rVV10 by our DFT code.", "cubic_cell_side_angstrom": 11.493, "positions_angstrom": {"Ge": [[3.2, 5.28, 4.3], [0.56, 6.27, 4.24]], "O": [[5.58, 7.89, 0.25], [11.15, 3.9, 8.67], [8.01, 1.0, 0.78], [1.94, 9.83, 0.27], [6.96, 8.53, 4.07], [1.12, 9.33, 9.38], [8.07, 2.59, 2.82], [11.41, 9.65, 1.93], [5.55, 6.79, 2.72], [1.9, 4.96, 9.46], [7.8, 0.48, 7.4], [10.19, 1.7, 9.83], [2.93, 4.93, 2.61], [10.06, 8.89, 9.24], [1.74, 2.63, 8.08], [9.74, 8.1, 3.53], [10.46, 5.61, 4.13], [4.05, 2.76, 8.96], [8.98, 10.32, 2.13], [6.46, 7.18, 6.31], [3.39, 7.13, 1.36], [8.05, 8.25, 10.79], [1.55, 5.57, 0.4], [7.68, 3.78, 0.61], [2.63, 7.49, 10.34], [8.32, 1.51, 5.08], [10.08, 2.54, 0.82], [3.14, 0.38, 8.3], [0.86, 2.74, 10.7], [5.24, 0.62, 9.9], [7.44, 5.02, 7.44], [7.3, 9.69, 6.31], [0.42, 7.79, 5.05], [5.47, 2.9, 11.16], [6.55, 5.03, 10.01], [8.78, 3.95, 9.48], [0.3, 7.55, 7.66], [6.8, 10.15, 0.81], [7.67, 9.89, 8.91], [9.29, 2.56, 7.38], [2.5, 8.5, 6.44], [6.99, 0.23, 3.06], [8.17, 7.32, 8.35], [10.36, 0.51, 6.36], [0.13, 6.93, 10.14], [3.5, 7.04, 4.49], [0.15, 0.4, 0.34], [6.59, 2.76, 8.75], [3.46, 1.12, 4.05], [9.01, 6.81, 5.94], [1.17, 0.26, 4.93], [0.24, 9.89, 6.53], [5.86, 2.08, 4.5], [3.88, 2.02, 6.43], [4.13, 3.89, 4.73], [10.47, 10.48, 4.25], [1.82, 11.44, 2.36], [7.96, 6.14, 3.67], [5.43, 10.64, 7.83], [1.62, 5.15, 5.05], [2.85, 9.83, 4.16], [3.75, 9.84, 9.81], [4.85, 9.08, 5.52], [1.06, 6.78, 2.66], [5.31, 5.26, 0.74], [7.72, 7.81, 1.7]], "Si": [[8.48, 2.51, 1.24], [1.58, 6.24, 10.42], [4.3, 2.26, 4.89], [5.38, 2.23, 9.7], [4.37, 11.07, 8.98], [7.03, 10.59, 7.62], [6.37, 8.61, 5.56], [6.28, 4.27, 11.43], [2.37, 11.4, 3.88], [7.04, 7.3, 3.04], [4.94, 6.76, 1.21], [7.69, 11.18, 1.69], [11.08, 1.81, 11.21], [2.4, 9.13, 10.36], [0.94, 10.71, 1.2], [3.39, 8.58, 5.09], [1.11, 3.55, 9.27], [10.15, 9.58, 2.96], [7.28, 1.62, 3.87], [7.33, 4.22, 8.84], [9.31, 6.72, 4.34], [9.87, 2.96, 8.83], [8.49, 8.58, 9.29], [3.18, 1.95, 7.87], [2.21, 6.1, 1.75], [0.88, 8.43, 6.45], [8.93, 1.24, 6.54], [11.31, 11.05, 5.5], [11.49, 8.19, 9.12], [7.79, 6.55, 6.99], [7.03, 8.59, 0.47]]}}, "density": {"method": "The volume that VASP's r²SCAN+rVV10 gave after the learned potential's quench.", "known_error": "It was 4% from the measured density (root mean square) in 45 oxide glasses and dense films.", "g_per_cm3": 2.27}, "thermal_conductivity": {"method": "Calculated by the harmonic theory of Allen and Feldman, in r²SCAN+rVV10 without spin, by our plane-wave PAW DFT code. That relaxed the cell's atoms again at its volume, to 0.003 eV/Å, and found its force constants by perturbation theory, at 500 eV and Γ. They were interpolated to 4×4×4 wavevectors, with the long-ranged forces of the Born charges. A mode's diffusivity sums its couplings to the others by the heat flux, and we gave that sum's delta function a Gaussian's standard deviation of 1.5 meV, which is four spacings of the lower half of the modes. The modes have Bose–Einstein statistics, and the structure is frozen at every temperature. Anharmonicity, the long free paths of sound waves, any electrons' heat and a film's interfaces are left out.", "known_error": "It usually reads low, and it failed its check on films. For about 55 bulk oxide glasses at room temperature, it gave a median 0.8 of the measured value, and 0.65 to 1.1 for eight in ten. About a quarter of those were measured as diffusivities, which we multiplied by our own heat capacities. For 19 oxide and nitride films the median was 0.8 too, but that range was 0.5 to 1.6, and it predicted the changes between one laboratory's films no better than assuming none. In–Zn and In–Ga–Zn oxides read 0.45 to 0.75, and no oxide of Hf or Zr could be checked. Other temperatures are nearly unchecked, and the cold values can be much lower still, as Si₃N₄'s was at 100 K.", "cautions": ["Some of these results are doubtful; see the notes after them."], "at_300_k_w_per_m_k": 0.94, "along_x_y_and_z_at_300_k_w_per_m_k": [1.01, 0.793, 1.01], "by_temperature_w_per_m_k": {"100 K": 0.503, "150 K": 0.676, "200 K": 0.793, "250 K": 0.877, "300 K": 0.94, "400 K": 1.03, "500 K": 1.08, "600 K": 1.12}, "notes_on_the_results": {"cautions": ["In this cell, some interpolated modes away from Γ are imaginary, and are left out."]}}, "dielectric_response": {"method": "Perturbation theory in r²SCAN+rVV10 by our DFT code, on a shifted 2×2×2 mesh, with the ions' part from the harmonic modes at Γ. One soft mode can dominate that part in a cell.", "known_error": "These weren't themselves checked against measurements. In 356 oxide cells both constants were a median 2% above those of a method in VASP, whose static constant erred by about 25% against measured oxides. That one was 1.6 to 1.8 times too high for five of nine films with much La or Zr, and only 0.4 to 0.6 of the four highest measured constants, those of Nb₂O₅, SrTa₂O₆, LaLuO₃ and a bismuth borate.", "electronic_dielectric_constant": 2.14, "static_dielectric_constant": 3.86, "mean_born_charges_e": {"Ge": 3.01, "O": -1.6, "Si": 3.2}}, "run_times": ["r²SCAN+rVV10 relaxation, perturbation theory with a field and Allen–Feldman sums in our DFT code (99 atoms): 469 s on 16 vCPUs (AMD EPYC)."]}